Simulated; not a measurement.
{"formula": "Sr2CaGa", "space_group": "P4/mmm", "property": "Bader charges", "method": {"name": "r²SCAN, with Bader's analysis of the density", "program": "our DFT code", "known_error": "In our tests on over 100 crystals, our DFT code's and VASP's mean charges of an element differed by 0.01 e in the median, and by about 0.3 e at most, in perchlorates, where our DFT code's match a calculation with all the electrons."}, "notes": ["A Bader charge is not an oxidation state: in a salt it's usually smaller, and in an alloy it also counts how the atoms share the space.", "Our own script averages the atoms' charges, and gives any maximum of the density on a bond between two like atoms of a non-metal or metalloid to those atoms.", "Electrons between the atoms, as in an electride, count as an atom's unless the density has a maximum there."], "structure": {"cell": {"a": 3.945, "c": 9.977}, "sites": [["Sr", "2g", 0, 0, 0.315], ["Ca", "1c", 0.5, 0.5, 0], ["Ga", "1d", 0.5, 0.5, 0.5]], "relaxed_in": "r²SCAN", "starting_structure": "a calculated one from the Alexandria database"}, "values": {"mean_charges_e": {"Sr": 1.13, "Ca": -0.35, "Ga": -1.91}, "mean_basin_volumes_Å3": {"Sr": 25.9, "Ca": 55.1, "Ga": 48.4}}, "ground_state": {"method": "r²SCAN", "program": "our DFT code", "energy_above_hull_meV_per_atom": 66, "magnetic_order": "none"}, "run_times": {"this_property": ["Our DFT code, r²SCAN single point with Bader charges (4 atoms, 1,352 k-points): 9 s on 4 vCPUs (AMD EPYC)."]}}